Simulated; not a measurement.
{"formula": "LaPd2Si", "space_group": "Pnma", "property": "Bader charges", "method": {"name": "r²SCAN, with Bader's analysis of the density", "program": "our DFT code", "known_error": "In our tests on over 100 crystals, our DFT code's and VASP's mean charges of an element differed by 0.01 e in the median, and by about 0.3 e at most, in perchlorates, where our DFT code's match a calculation with all the electrons."}, "notes": ["A Bader charge is not an oxidation state: in a salt it's usually smaller, and in an alloy it also counts how the atoms share the space.", "Our own script averages the atoms' charges, and gives any maximum of the density on a bond between two like atoms of a non-metal or metalloid to those atoms.", "Electrons between the atoms, as in an electride, count as an atom's unless the density has a maximum there."], "caution": "The crystal's structure or ground state is in some doubt; see the notes after the results.", "structure": {"cell": {"a": 7.7, "b": 6.854, "c": 5.82}, "sites": [["La", "4c", 0.0314, 0.25, 0.1513], ["Pd", "8d", 0.1709, 0.0517, 0.5918], ["Si", "4c", 0.3714, 0.25, 0.8466]], "relaxed_in": "r²SCAN", "starting_structure": "a calculated one from the Alexandria database"}, "values": {"mean_charges_e": {"La": 1.54, "Pd": -0.75, "Si": -0.04}, "mean_basin_volumes_Å3": {"La": 20.6, "Pd": 20.1, "Si": 16.0}}, "ground_state": {"method": "r²SCAN", "program": "our DFT code", "energy_above_hull_meV_per_atom": 17, "magnetic_order": "none"}, "notes_on_the_results": {"notes": ["The remaining notes are on the crystal's structure and ground state.", "The crystal lies 17 meV per atom above another structure of this formula, one from OQMD in space group Cmcm."]}, "run_times": {"this_property": ["Our DFT code, r²SCAN single point with Bader charges (16 atoms, 300 k-points): 33 s on 16 vCPUs (Intel Xeon)."]}}